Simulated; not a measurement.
{"material": "amorphous B₀.₈Y₀.₂O₁.₅ on GaN", "family": "amorphous insulators on GaN and silicon carbide", "design": {"channel": "GaN", "host": "B", "guest": "Y", "share": 0.2, "nitrogen": 0}, "what": "one periodic stack of amorphous B₀.₈Y₀.₂O₁.₅ and GaN(0001), with two interfaces", "formula": "Ga120Y10B40H18N120O84", "method": "Quenched from the melt with the learned potential PET-MAD, and partly relaxed in r²SCAN with the channel's inner planes held. The barriers use this stack's line-up, HSE06 edges for the channel, and dielectric-dependent PBE0 edges for the vibrating glass. The channel is two mirrored halves, whose backs are capped with hydrogen and face each other across a gap.", "check_against_measurements": {"summary": "Barriers for holes were compared with 18 photoemission values from three groups, mostly of simple oxides on GaN. A change of insulator within one group's values was 0.63 eV off, against 1.03 eV for predicting no change, but among the metal oxides alone it was hardly better than predicting no change. Barriers for electrons failed the same check (1.6 eV off, no better than no change), and oxynitrides, the interface's own dipole and the other properties are unchecked.", "properties": {"barrier for holes": {"bar": "missed, with an error in a change of 0.63 eV, where 0.5 was allowed and predicting no change gives 1.03", "least_change_taken_as_resolved": "0.65 eV"}}, "failed": {"barrier for electrons": "an error in a change of 1.63 eV, against a bar of 0.50 and 1.60 for predicting no change"}}, "known_limit": "Against 12 measured cases on GaN and SiC, ten of this method's conduction edges were within about 0.8 eV, as often high as low. MgO's was about 3 eV too low, and that of an oxide of Al and Ti 1.5 eV too high. So a change in the barrier for electrons between insulators was no better than predicting none.", "caveats": ["By our own rule, a cell is partly crystallised if its cations' strongest Bragg peak is over half a perfect crystal's. Glassy ones have 0.15 to 0.4 of it, and some lie between.", "The hybrid's gaps of these glasses can miss those of real films by about 2 eV either way. Silica's is 9.9 eV against a measured 8.9 (Afanas'ev and Stesmans, 2000), and MgO's barriers on GaN are 2.3 eV for holes and 0.1 for electrons, against a measured 1.2 and 2.8 (Supardan and colleagues, 2019)."], "quench_ps": 13.8, "partly_crystallised": false, "strongest_bragg_peak_of_the_cations": 0.171, "barriers_ev": {"electrons": 3.152, "holes": 2.127}, "r2scan_gap_at_one_k_point_ev": 2.386, "largest_force_left_ev_angstrom": 0.075, "structure_from_learned_potential": {"lattice_angstrom": [[9.567, 5.524, 0.0], [-9.567, 5.524, 0.0], [0.0, 0.0, 48.23]], "sites_fractional": [["Ga", 0.999, 0.4991, 0.5818], ["Ga", 0.1626, 0.8258, 0.5782], ["Ga", 0.9963, 0.9985, 0.5806], ["Ga", 0.1674, 0.3334, 0.5811], ["Ga", 0.3324, 0.6651, 0.58], ["Ga", 0.3344, 0.1641, 0.5814], ["Ga", 0.492, 0.4944, 0.5818], ["Ga", 0.6634, 0.8289, 0.5825], ["Ga", 0.4924, 0.9901, 0.5802], ["Ga", 0.6576, 0.3258, 0.5836], ["Ga", 0.8282, 0.6616, 0.5834], ["Ga", 0.8301, 0.163, 0.5814], ["N", 0.1646, 0.6612, 0.5665], ["N", 0.3282, 0.9959, 0.5673], ["N", 0.1661, 0.1635, 0.5689], ["N", 0.3305, 0.4989, 0.5672], ["N", 0.5011, 0.8297, 0.5671], ["N", 0.497, 0.3312, 0.5681], ["N", 0.6625, 0.6613, 0.5697], ["N", 0.8293, 0.9958, 0.5681], ["N", 0.6618, 0.1612, 0.5694], ["N", 0.8267, 0.4935, 0.5699], ["N", 0.9938, 0.8298, 0.5688], ["N", 0.9981, 0.3314, 0.569], ["Ga", 0.1666, 0.6653, 0.527], ["Ga", 0.3331, 0.0, 0.5273], ["Ga", 0.1672, 0.1665, 0.5281], ["Ga", 0.3334, 0.5001, 0.5275], ["Ga", 0.5006, 0.8329, 0.5274], ["Ga", 0.5001, 0.3334, 0.528], ["Ga", 0.6661, 0.666, 0.5287], ["Ga", 0.8321, 0.9992, 0.5279], ["Ga", 0.6662, 0.1664, 0.5284], ["Ga", 0.832, 0.4989, 0.5288], ["Ga", 0.9983, 0.8326, 0.5279], ["Ga", 0.0001, 0.3336, 0.5282], ["N", 0.0, 0.5, 0.5146], ["N", 0.1667, 0.8333, 0.5146], ["N", 0.0, 0.0, 0.5146], ["N", 0.1667, 0.3333, 0.5146], ["N", 0.3333, 0.6667, 0.5146], ["N", 0.3333, 0.1667, 0.5146], ["N", 0.5, 0.5, 0.5146], ["N", 0.6667, 0.8333, 0.5146], ["N", 0.5, 0.0, 0.5146], ["N", 0.6667, 0.3333, 0.5146], ["N", 0.8333, 0.6667, 0.5146], ["N", 0.8333, 0.1667, 0.5146], ["Ga", 0.0, 0.5, 0.474], ["Ga", 0.1667, 0.8333, 0.474], ["Ga", 0.0, 0.0, 0.474], ["Ga", 0.1667, 0.3333, 0.474], ["Ga", 0.3333, 0.6667, 0.474], ["Ga", 0.3333, 0.1667, 0.474], ["Ga", 0.5, 0.5, 0.474], ["Ga", 0.6667, 0.8333, 0.474], ["Ga", 0.5, 0.0, 0.474], ["Ga", 0.6667, 0.3333, 0.474], ["Ga", 0.8333, 0.6667, 0.474], ["Ga", 0.8333, 0.1667, 0.474], ["N", 0.1667, 0.6667, 0.4608], ["N", 0.3333, 1.0, 0.4608], ["N", 0.1667, 0.1667, 0.4608], ["N", 0.3333, 0.5, 0.4608], ["N", 0.5, 0.8333, 0.4608], ["N", 0.5, 0.3333, 0.4608], ["N", 0.6667, 0.6667, 0.4608], ["N", 0.8333, 1.0, 0.4608], ["N", 0.6667, 0.1667, 0.4608], ["N", 0.8333, 0.5, 0.4608], ["N", 0.0, 0.8333, 0.4608], ["N", 1.0, 0.3333, 0.4608], ["Ga", 0.1667, 0.6667, 0.4202], ["Ga", 0.3333, 1.0, 0.4202], ["Ga", 0.1667, 0.1667, 0.4202], ["Ga", 0.3333, 0.5, 0.4202], ["Ga", 0.5, 0.8333, 0.4202], ["Ga", 0.5, 0.3333, 0.4202], ["Ga", 0.6667, 0.6667, 0.4202], ["Ga", 0.8333, 1.0, 0.4202], ["Ga", 0.6667, 0.1667, 0.4202], ["Ga", 0.8333, 0.5, 0.4202], ["Ga", 0.0, 0.8333, 0.4202], ["Ga", 1.0, 0.3333, 0.4202], ["N", 0.0, 0.5, 0.4069], ["N", 0.1667, 0.8333, 0.4069], ["N", 0.0, 0.0, 0.4069], ["N", 0.1667, 0.3333, 0.4069], ["N", 0.3333, 0.6667, 0.4069], ["N", 0.3333, 0.1667, 0.4069], ["N", 0.5, 0.5, 0.4069], ["N", 0.6667, 0.8333, 0.4069], ["N", 0.5, 0.0, 0.4069], ["N", 0.6667, 0.3333, 0.4069], ["N", 0.8333, 0.6667, 0.4069], ["N", 0.8333, 0.1667, 0.4069], ["Ga", 0.0, 0.5, 0.3663], ["Ga", 0.1667, 0.8333, 0.3663], ["Ga", 0.0, 0.0, 0.3663], ["Ga", 0.1667, 0.3333, 0.3663], ["Ga", 0.3333, 0.6667, 0.3663], ["Ga", 0.3333, 0.1667, 0.3663], ["Ga", 0.5, 0.5, 0.3663], ["Ga", 0.6667, 0.8333, 0.3663], ["Ga", 0.5, 0.0, 0.3663], ["Ga", 0.6667, 0.3333, 0.3663], ["Ga", 0.8333, 0.6667, 0.3663], ["Ga", 0.8333, 0.1667, 0.3663], ["N", 0.1667, 0.6667, 0.3531], ["N", 0.3333, 1.0, 0.3531], ["N", 0.1667, 0.1667, 0.3531], ["N", 0.3333, 0.5, 0.3531], ["N", 0.5, 0.8333, 0.3531], ["N", 0.5, 0.3333, 0.3531], ["N", 0.6667, 0.6667, 0.3531], ["N", 0.8333, 1.0, 0.3531], ["N", 0.6667, 0.1667, 0.3531], ["N", 0.8333, 0.5, 0.3531], ["N", 0.0, 0.8333, 0.3531], ["N", 1.0, 0.3333, 0.3531], ["H", 0.3333, 1.0, 0.3319], ["H", 0.1667, 0.1667, 0.3319], ["H", 0.3333, 0.5, 0.3319], ["H", 0.5, 0.8333, 0.3319], ["H", 0.6667, 0.6667, 0.3319], ["H", 0.6667, 0.1667, 0.3319], ["H", 0.8333, 0.5, 0.3319], ["H", 0.0, 0.8333, 0.3319], ["H", 1.0, 0.3333, 0.3319], ["Ga", 0.9972, 0.4972, 0.0006], ["Ga", 0.1726, 0.8298, 0.9993], ["Ga", 0.0054, 0.0003, 0.9998], ["Ga", 0.1714, 0.3343, 0.0001], ["Ga", 0.3364, 0.6577, 0.0002], ["Ga", 0.3387, 0.1635, 0.0016], ["Ga", 0.5072, 0.4973, 0.0021], ["Ga", 0.6735, 0.8306, 0.001], ["Ga", 0.5051, 0.0031, 0.0013], ["Ga", 0.6726, 0.3377, 0.0029], ["Ga", 0.8359, 0.6696, 0.0001], ["Ga", 0.8363, 0.167, 0.9963], ["N", 0.1698, 0.6613, 0.0124], ["N", 0.3342, 0.9945, 0.0145], ["N", 0.1712, 0.1669, 0.0127], ["N", 0.339, 0.496, 0.0146], ["N", 0.5029, 0.8315, 0.0119], ["N", 0.5026, 0.3287, 0.0149], ["N", 0.6696, 0.6651, 0.0152], ["N", 0.8389, 0.0019, 0.0123], ["N", 0.6731, 0.1695, 0.0133], ["N", 0.8368, 0.5054, 0.0149], ["N", 0.0078, 0.8349, 0.0125], ["N", 0.0024, 0.3316, 0.0124], ["Ga", 0.167, 0.6659, 0.0534], ["Ga", 0.333, 0.9988, 0.0542], ["Ga", 0.1672, 0.1669, 0.0535], ["Ga", 0.3339, 0.4993, 0.0543], ["Ga", 0.5003, 0.8328, 0.0533], ["Ga", 0.5002, 0.3327, 0.0547], ["Ga", 0.6673, 0.6664, 0.0546], ["Ga", 0.8344, 0.0012, 0.0531], ["Ga", 0.6683, 0.1671, 0.0537], ["Ga", 0.8341, 0.5015, 0.0546], ["Ga", 0.0013, 0.8336, 0.0533], ["Ga", 0.9998, 0.3324, 0.0531], ["N", 0.0, 0.5, 0.0671], ["N", 0.1667, 0.8333, 0.0671], ["N", 0.0, 0.0, 0.0671], ["N", 0.1667, 0.3333, 0.0671], ["N", 0.3333, 0.6667, 0.0671], ["N", 0.3333, 0.1667, 0.0671], ["N", 0.5, 0.5, 0.0671], ["N", 0.6667, 0.8333, 0.0671], ["N", 0.5, 0.0, 0.0671], ["N", 0.6667, 0.3333, 0.0671], ["N", 0.8333, 0.6667, 0.0671], ["N", 0.8333, 0.1667, 0.0671], ["Ga", 0.0, 0.5, 0.1077], ["Ga", 0.1667, 0.8333, 0.1077], ["Ga", 0.0, 0.0, 0.1077], ["Ga", 0.1667, 0.3333, 0.1077], ["Ga", 0.3333, 0.6667, 0.1077], ["Ga", 0.3333, 0.1667, 0.1077], ["Ga", 0.5, 0.5, 0.1077], ["Ga", 0.6667, 0.8333, 0.1077], ["Ga", 0.5, 0.0, 0.1077], ["Ga", 0.6667, 0.3333, 0.1077], ["Ga", 0.8333, 0.6667, 0.1077], ["Ga", 0.8333, 0.1667, 0.1077], ["N", 0.1667, 0.6667, 0.121], ["N", 0.3333, 1.0, 0.121], ["N", 0.1667, 0.1667, 0.121], ["N", 0.3333, 0.5, 0.121], ["N", 0.5, 0.8333, 0.121], ["N", 0.5, 0.3333, 0.121], ["N", 0.6667, 0.6667, 0.121], ["N", 0.8333, 1.0, 0.121], ["N", 0.6667, 0.1667, 0.121], ["N", 0.8333, 0.5, 0.121], ["N", 0.0, 0.8333, 0.121], ["N", 1.0, 0.3333, 0.121], ["Ga", 0.1667, 0.6667, 0.1615], ["Ga", 0.3333, 1.0, 0.1615], ["Ga", 0.1667, 0.1667, 0.1615], ["Ga", 0.3333, 0.5, 0.1615], ["Ga", 0.5, 0.8333, 0.1615], ["Ga", 0.5, 0.3333, 0.1615], ["Ga", 0.6667, 0.6667, 0.1615], ["Ga", 0.8333, 1.0, 0.1615], ["Ga", 0.6667, 0.1667, 0.1615], ["Ga", 0.8333, 0.5, 0.1615], ["Ga", 0.0, 0.8333, 0.1615], ["Ga", 1.0, 0.3333, 0.1615], ["N", 0.0, 0.5, 0.1748], ["N", 0.1667, 0.8333, 0.1748], ["N", 0.0, 0.0, 0.1748], ["N", 0.1667, 0.3333, 0.1748], ["N", 0.3333, 0.6667, 0.1748], ["N", 0.3333, 0.1667, 0.1748], ["N", 0.5, 0.5, 0.1748], ["N", 0.6667, 0.8333, 0.1748], ["N", 0.5, 0.0, 0.1748], ["N", 0.6667, 0.3333, 0.1748], ["N", 0.8333, 0.6667, 0.1748], ["N", 0.8333, 0.1667, 0.1748], ["Ga", 0.0, 0.5, 0.2154], ["Ga", 0.1667, 0.8333, 0.2154], ["Ga", 0.0, 0.0, 0.2154], ["Ga", 0.1667, 0.3333, 0.2154], ["Ga", 0.3333, 0.6667, 0.2154], ["Ga", 0.3333, 0.1667, 0.2154], ["Ga", 0.5, 0.5, 0.2154], ["Ga", 0.6667, 0.8333, 0.2154], ["Ga", 0.5, 0.0, 0.2154], ["Ga", 0.6667, 0.3333, 0.2154], ["Ga", 0.8333, 0.6667, 0.2154], ["Ga", 0.8333, 0.1667, 0.2154], ["N", 0.1667, 0.6667, 0.2287], ["N", 0.3333, 1.0, 0.2287], ["N", 0.1667, 0.1667, 0.2287], ["N", 0.3333, 0.5, 0.2287], ["N", 0.5, 0.8333, 0.2287], ["N", 0.5, 0.3333, 0.2287], ["N", 0.6667, 0.6667, 0.2287], ["N", 0.8333, 1.0, 0.2287], ["N", 0.6667, 0.1667, 0.2287], ["N", 0.8333, 0.5, 0.2287], ["N", 0.0, 0.8333, 0.2287], ["N", 1.0, 0.3333, 0.2287], ["H", 0.3333, 1.0, 0.2498], ["H", 0.1667, 0.1667, 0.2498], ["H", 0.3333, 0.5, 0.2498], ["H", 0.5, 0.8333, 0.2498], ["H", 0.6667, 0.6667, 0.2498], ["H", 0.6667, 0.1667, 0.2498], ["H", 0.8333, 0.5, 0.2498], ["H", 0.0, 0.8333, 0.2498], ["H", 1.0, 0.3333, 0.2498], ["Y", 0.1662, 0.6057, 0.7204], ["O", 0.045, 0.5113, 0.9032], ["B", 0.4941, 0.767, 0.8641], ["O", 0.4047, 0.8276, 0.6582], ["Y", 0.2011, 0.7118, 0.8323], ["B", 0.069, 0.6633, 0.6293], ["O", 0.439, 0.9367, 0.6165], ["O", 0.486, 0.2789, 0.7985], ["O", 0.6339, 0.8401, 0.8644], ["O", 0.6594, 0.8421, 0.6202], ["O", 0.6417, 0.9289, 0.9106], ["O", 0.2296, 0.7707, 0.8748], ["O", 0.8387, 0.619, 0.67], ["B", 0.5368, 0.9102, 0.671], ["O", 0.1025, 0.3246, 0.789], ["O", 0.8747, 0.8435, 0.7153], ["B", 0.3874, 0.9741, 0.8031], ["O", 0.7089, 0.7158, 0.6554], ["O", 0.5062, 0.1864, 0.7086], ["B", 0.1666, 0.3639, 0.814], ["O", 0.5377, 0.2862, 0.8638], ["B", 0.5768, 0.4067, 0.9503], ["O", 0.2176, 0.4698, 0.8848], ["B", 0.5903, 0.2668, 0.7305], ["O", 0.2778, 0.9671, 0.7812], ["B", 0.0416, 0.3891, 0.7746], ["O", 0.1119, 0.8629, 0.8341], ["O", 0.8507, 0.1657, 0.6193], ["Y", 0.3998, 0.1825, 0.9008], ["O", 0.1893, 0.811, 0.9616], ["O", 0.8216, 0.168, 0.9595], ["O", 0.3572, 0.1422, 0.9641], ["Y", 0.0587, 0.1268, 0.8687], ["O", 0.3474, 0.4829, 0.9239], ["O", 0.5755, 0.5896, 0.7203], ["O", 0.9156, 0.783, 0.805], ["O", 0.9579, 0.5027, 0.8343], ["O", 0.0262, 0.018, 0.9608], ["O", 0.3509, 0.6091, 0.963], ["O", 0.087, 0.9763, 0.6594], ["O", 0.9948, 0.6352, 0.704], ["O", 0.2347, 0.5125, 0.8203], ["O", 0.8452, 0.0213, 0.8858], ["B", 0.9899, 0.8708, 0.8264], ["B", 0.293, 0.4769, 0.9508], ["O", 0.5334, 0.3469, 0.9261], ["O", 0.8384, 0.6645, 0.6214], ["B", 0.2957, 0.4193, 0.8979], ["O", 0.3836, 0.6459, 0.7143], ["O", 0.1407, 0.7911, 0.6159], ["B", 0.3994, 0.0554, 0.9541], ["O", 0.1335, 0.0813, 0.9132], ["Y", 0.3088, 0.0318, 0.7334], ["B", 0.0825, 0.4165, 0.8942], ["B", 0.3273, 0.4212, 0.63], ["O", 0.1983, 0.3561, 0.9621], ["B", 0.992, 0.9405, 0.7223], ["Y", 0.5225, 0.7241, 0.93], ["O", 0.6935, 0.3916, 0.9639], ["B", 0.2228, 0.4544, 0.6707], ["O", 0.5673, 0.026, 0.6856], ["B", 0.3025, 0.7533, 0.8942], ["O", 0.518, 0.1948, 0.7551], ["O", 0.1767, 0.2766, 0.8318], ["O", 0.0832, 0.4482, 0.7502], ["O", 0.0782, 0.6895, 0.6581], ["B", 0.4043, 0.8117, 0.6292], ["B", 0.9599, 0.503, 0.8051], ["Y", 0.7866, 0.6084, 0.7219], ["B", 0.5155, 0.1941, 0.7845], ["O", 0.9792, 0.0312, 0.6192], ["O", 0.1322, 0.4669, 0.6834], ["B", 0.9111, 0.4861, 0.9019], ["O", 0.3161, 0.3228, 0.8857], ["O", 0.1131, 0.0326, 0.7302], ["B", 0.4907, 0.2013, 0.6326], ["B", 0.7098, 0.9258, 0.887], ["O", 0.3325, 0.9858, 0.9286], ["B", 0.6639, 0.8049, 0.6467], ["O", 0.3297, 0.973, 0.6925], ["O", 0.6141, 0.2866, 0.6206], ["O", 0.9648, 0.9605, 0.8391], ["O", 0.8656, 0.5122, 0.8775], ["O", 0.1989, 0.3467, 0.6186], ["Y", 0.4003, 0.3104, 0.8354], ["B", 0.4821, 0.6205, 0.7168], ["Y", 0.2618, 0.9488, 0.6495], ["O", 0.455, 0.4718, 0.6191], ["B", 0.3736, 0.5783, 0.8307], ["O", 0.9937, 0.2785, 0.8939], ["O", 0.9333, 0.3918, 0.7901], ["B", 0.8267, 0.4366, 0.9511], ["O", 0.683, 0.8008, 0.9639], ["O", 0.4929, 0.0208, 0.9637], ["O", 0.5196, 0.0804, 0.796], ["O", 0.5276, 0.4768, 0.965], ["O", 0.9472, 0.4833, 0.964], ["O", 0.2485, 0.8027, 0.7463], ["B", 0.0844, 0.052, 0.9375], ["B", 0.2606, 0.8441, 0.9379], ["B", 0.4767, 0.0846, 0.6864], ["O", 0.88, 0.6655, 0.762], ["O", 0.9534, 0.1027, 0.6588], ["O", 0.7018, 0.3892, 0.7294], ["O", 0.7542, 0.3015, 0.852], ["O", 0.6974, 0.6945, 0.9236], ["O", 0.0227, 0.6406, 0.7959], ["B", 0.8552, 0.4353, 0.8544], ["O", 0.3436, 0.8194, 0.7944], ["B", 0.971, 0.6445, 0.6769], ["O", 0.4193, 0.7373, 0.8885], ["B", 0.9354, 0.7001, 0.7866], ["Y", 0.7846, 0.1545, 0.9171], ["B", 0.9163, 0.1106, 0.6317], ["B", 0.2372, 0.9787, 0.8424], ["B", 0.7932, 0.6665, 0.647], ["O", 0.3503, 0.9701, 0.8321], ["O", 0.348, 0.6838, 0.618], ["O", 0.3587, 0.1464, 0.6193], ["O", 0.4695, 0.1458, 0.6591], ["B", 0.2789, 0.8461, 0.7724], ["O", 0.0149, 0.5352, 0.6191], ["O", 0.6294, 0.8636, 0.6684], ["B", 0.0174, 0.0298, 0.6488], ["O", 0.454, 0.524, 0.8322], ["O", 0.3232, 0.4449, 0.6596], ["O", 0.8332, 0.6958, 0.9629], ["B", 0.7446, 0.7286, 0.9497], ["O", 0.616, 0.1681, 0.8919], ["O", 0.8162, 0.42, 0.9226], ["O", 0.2504, 0.0855, 0.8579], ["O", 0.2831, 0.7528, 0.9225], ["B", 0.6351, 0.2494, 0.8696], ["O", 0.4133, 0.7139, 0.8402]]}, "structure_after_r2scan": {"lattice_angstrom": [[9.567, 5.524, 0.0], [-9.567, 5.524, 0.0], [0.0, 0.0, 48.23]], "sites_fractional": [["Ga", 0.001, 0.5029, 0.582], ["Ga", 0.1645, 0.8292, 0.5783], ["Ga", 0.9981, 0.0015, 0.5804], ["Ga", 0.1696, 0.3365, 0.5814], ["Ga", 0.3343, 0.6684, 0.5803], ["Ga", 0.3371, 0.1671, 0.5813], ["Ga", 0.494, 0.4971, 0.5817], ["Ga", 0.6651, 0.832, 0.5823], ["Ga", 0.4949, 0.9933, 0.5803], ["Ga", 0.6605, 0.3301, 0.5833], ["Ga", 0.8301, 0.6653, 0.5829], ["Ga", 0.8321, 0.1664, 0.5815], ["N", 0.1668, 0.6645, 0.5666], ["N", 0.3305, 0.9986, 0.5673], ["N", 0.1682, 0.1666, 0.569], ["N", 0.3324, 0.5022, 0.5673], ["N", 0.5025, 0.8325, 0.5671], ["N", 0.499, 0.3342, 0.5679], ["N", 0.6638, 0.6641, 0.5695], ["N", 0.8312, 0.999, 0.5681], ["N", 0.6638, 0.1644, 0.5694], ["N", 0.8291, 0.4972, 0.5698], ["N", 0.996, 0.8331, 0.5687], ["N", 0.0004, 0.3348, 0.5691], ["Ga", 0.1669, 0.6656, 0.5271], ["Ga", 0.3334, 0.0003, 0.5273], ["Ga", 0.1675, 0.167, 0.5281], ["Ga", 0.3335, 0.5006, 0.5276], ["Ga", 0.5006, 0.8331, 0.5275], ["Ga", 0.5003, 0.3339, 0.5279], ["Ga", 0.6661, 0.6663, 0.5286], ["Ga", 0.8323, 0.9996, 0.5279], ["Ga", 0.6664, 0.1667, 0.5284], ["Ga", 0.8324, 0.4994, 0.5288], ["Ga", 0.9986, 0.8331, 0.5279], ["Ga", 0.0005, 0.3341, 0.5284], ["N", 0.0, 0.5, 0.5146], ["N", 0.1667, 0.8333, 0.5146], ["N", 0.0, 0.0, 0.5146], ["N", 0.1667, 0.3333, 0.5146], ["N", 0.3333, 0.6667, 0.5146], ["N", 0.3333, 0.1667, 0.5146], ["N", 0.5, 0.5, 0.5146], ["N", 0.6667, 0.8333, 0.5146], ["N", 0.5, 0.0, 0.5146], ["N", 0.6667, 0.3333, 0.5146], ["N", 0.8333, 0.6667, 0.5146], ["N", 0.8333, 0.1667, 0.5146], ["Ga", 0.0, 0.5, 0.474], ["Ga", 0.1667, 0.8333, 0.474], ["Ga", 0.0, 0.0, 0.474], ["Ga", 0.1667, 0.3333, 0.474], ["Ga", 0.3333, 0.6667, 0.474], ["Ga", 0.3333, 0.1667, 0.474], ["Ga", 0.5, 0.5, 0.474], ["Ga", 0.6667, 0.8333, 0.474], ["Ga", 0.5, 0.0, 0.474], ["Ga", 0.6667, 0.3333, 0.474], ["Ga", 0.8333, 0.6667, 0.474], ["Ga", 0.8333, 0.1667, 0.474], ["N", 0.1667, 0.6667, 0.4608], ["N", 0.3333, 1.0, 0.4608], ["N", 0.1667, 0.1667, 0.4608], ["N", 0.3333, 0.5, 0.4608], ["N", 0.5, 0.8333, 0.4608], ["N", 0.5, 0.3333, 0.4608], ["N", 0.6667, 0.6667, 0.4608], ["N", 0.8333, 1.0, 0.4608], ["N", 0.6667, 0.1667, 0.4608], ["N", 0.8333, 0.5, 0.4608], ["N", 0.0, 0.8333, 0.4608], ["N", 1.0, 0.3333, 0.4608], ["Ga", 0.1667, 0.6667, 0.4202], ["Ga", 0.3333, 1.0, 0.4202], ["Ga", 0.1667, 0.1667, 0.4202], ["Ga", 0.3333, 0.5, 0.4202], ["Ga", 0.5, 0.8333, 0.4202], ["Ga", 0.5, 0.3333, 0.4202], ["Ga", 0.6667, 0.6667, 0.4202], ["Ga", 0.8333, 1.0, 0.4202], ["Ga", 0.6667, 0.1667, 0.4202], ["Ga", 0.8333, 0.5, 0.4202], ["Ga", 0.0, 0.8333, 0.4202], ["Ga", 1.0, 0.3333, 0.4202], ["N", 0.0, 0.5, 0.4069], ["N", 0.1667, 0.8333, 0.4069], ["N", 0.0, 0.0, 0.4069], ["N", 0.1667, 0.3333, 0.4069], ["N", 0.3333, 0.6667, 0.4069], ["N", 0.3333, 0.1667, 0.4069], ["N", 0.5, 0.5, 0.4069], ["N", 0.6667, 0.8333, 0.4069], ["N", 0.5, 0.0, 0.4069], ["N", 0.6667, 0.3333, 0.4069], ["N", 0.8333, 0.6667, 0.4069], ["N", 0.8333, 0.1667, 0.4069], ["Ga", 0.0, 0.5, 0.3663], ["Ga", 0.1667, 0.8333, 0.3663], ["Ga", 0.0, 0.0, 0.3663], ["Ga", 0.1667, 0.3333, 0.3663], ["Ga", 0.3333, 0.6667, 0.3663], ["Ga", 0.3333, 0.1667, 0.3663], ["Ga", 0.5, 0.5, 0.3663], ["Ga", 0.6667, 0.8333, 0.3663], ["Ga", 0.5, 0.0, 0.3663], ["Ga", 0.6667, 0.3333, 0.3663], ["Ga", 0.8333, 0.6667, 0.3663], ["Ga", 0.8333, 0.1667, 0.3663], ["N", 0.1667, 0.6667, 0.3531], ["N", 0.3333, 1.0, 0.3531], ["N", 0.1667, 0.1667, 0.3531], ["N", 0.3333, 0.5, 0.3531], ["N", 0.5, 0.8333, 0.3531], ["N", 0.5, 0.3333, 0.3531], ["N", 0.6667, 0.6667, 0.3531], ["N", 0.8333, 1.0, 0.3531], ["N", 0.6667, 0.1667, 0.3531], ["N", 0.8333, 0.5, 0.3531], ["N", 0.0, 0.8333, 0.3531], ["N", 1.0, 0.3333, 0.3531], ["H", 0.3333, 1.0, 0.3319], ["H", 0.1667, 0.1667, 0.3319], ["H", 0.3333, 0.5, 0.3319], ["H", 0.5, 0.8333, 0.3319], ["H", 0.6667, 0.6667, 0.3319], ["H", 0.6667, 0.1667, 0.3319], ["H", 0.8333, 0.5, 0.3319], ["H", 0.0, 0.8333, 0.3319], ["H", 1.0, 0.3333, 0.3319], ["Ga", 0.9933, 0.4983, 0.9997], ["Ga", 0.1698, 0.8316, 0.9992], ["Ga", 0.0029, 0.0027, 0.0003], ["Ga", 0.1686, 0.3376, 0.0002], ["Ga", 0.3342, 0.6613, 0.0006], ["Ga", 0.3349, 0.1652, 0.0018], ["Ga", 0.504, 0.4992, 0.0021], ["Ga", 0.6698, 0.8326, 0.0011], ["Ga", 0.5025, 0.0066, 0.0009], ["Ga", 0.6704, 0.3399, 0.0024], ["Ga", 0.8328, 0.6725, 0.0001], ["Ga", 0.8332, 0.1681, 0.9967], ["N", 0.1663, 0.6626, 0.0122], ["N", 0.3316, 0.9965, 0.0145], ["N", 0.1686, 0.1698, 0.0128], ["N", 0.337, 0.4988, 0.0146], ["N", 0.5006, 0.8353, 0.0119], ["N", 0.5004, 0.3305, 0.0146], ["N", 0.6668, 0.667, 0.0151], ["N", 0.8362, 0.0028, 0.0125], ["N", 0.6704, 0.1718, 0.0132], ["N", 0.8343, 0.5076, 0.0146], ["N", 0.0053, 0.8368, 0.0125], ["N", 0.9993, 0.3339, 0.0123], ["Ga", 0.1662, 0.6659, 0.0533], ["Ga", 0.3327, 0.999, 0.0542], ["Ga", 0.1669, 0.1674, 0.0537], ["Ga", 0.3337, 0.4995, 0.0544], ["Ga", 0.5, 0.8335, 0.0534], ["Ga", 0.5001, 0.3329, 0.0546], ["Ga", 0.667, 0.6666, 0.0546], ["Ga", 0.8339, 0.0013, 0.0533], ["Ga", 0.6679, 0.1675, 0.0537], ["Ga", 0.8338, 0.5016, 0.0544], ["Ga", 0.0009, 0.8337, 0.0534], ["Ga", 0.9993, 0.333, 0.053], ["N", 0.0, 0.5, 0.0671], ["N", 0.1667, 0.8333, 0.0671], ["N", 0.0, 0.0, 0.0671], ["N", 0.1667, 0.3333, 0.0671], ["N", 0.3333, 0.6667, 0.0671], ["N", 0.3333, 0.1667, 0.0671], ["N", 0.5, 0.5, 0.0671], ["N", 0.6667, 0.8333, 0.0671], ["N", 0.5, 0.0, 0.0671], ["N", 0.6667, 0.3333, 0.0671], ["N", 0.8333, 0.6667, 0.0671], ["N", 0.8333, 0.1667, 0.0671], ["Ga", 0.0, 0.5, 0.1077], ["Ga", 0.1667, 0.8333, 0.1077], ["Ga", 0.0, 0.0, 0.1077], ["Ga", 0.1667, 0.3333, 0.1077], ["Ga", 0.3333, 0.6667, 0.1077], ["Ga", 0.3333, 0.1667, 0.1077], ["Ga", 0.5, 0.5, 0.1077], ["Ga", 0.6667, 0.8333, 0.1077], ["Ga", 0.5, 0.0, 0.1077], ["Ga", 0.6667, 0.3333, 0.1077], ["Ga", 0.8333, 0.6667, 0.1077], ["Ga", 0.8333, 0.1667, 0.1077], ["N", 0.1667, 0.6667, 0.121], ["N", 0.3333, 1.0, 0.121], ["N", 0.1667, 0.1667, 0.121], ["N", 0.3333, 0.5, 0.121], ["N", 0.5, 0.8333, 0.121], ["N", 0.5, 0.3333, 0.121], ["N", 0.6667, 0.6667, 0.121], ["N", 0.8333, 1.0, 0.121], ["N", 0.6667, 0.1667, 0.121], ["N", 0.8333, 0.5, 0.121], ["N", 0.0, 0.8333, 0.121], ["N", 1.0, 0.3333, 0.121], ["Ga", 0.1667, 0.6667, 0.1615], ["Ga", 0.3333, 1.0, 0.1615], ["Ga", 0.1667, 0.1667, 0.1615], ["Ga", 0.3333, 0.5, 0.1615], ["Ga", 0.5, 0.8333, 0.1615], ["Ga", 0.5, 0.3333, 0.1615], ["Ga", 0.6667, 0.6667, 0.1615], ["Ga", 0.8333, 1.0, 0.1615], ["Ga", 0.6667, 0.1667, 0.1615], ["Ga", 0.8333, 0.5, 0.1615], ["Ga", 0.0, 0.8333, 0.1615], ["Ga", 1.0, 0.3333, 0.1615], ["N", 0.0, 0.5, 0.1748], ["N", 0.1667, 0.8333, 0.1748], ["N", 0.0, 0.0, 0.1748], ["N", 0.1667, 0.3333, 0.1748], ["N", 0.3333, 0.6667, 0.1748], ["N", 0.3333, 0.1667, 0.1748], ["N", 0.5, 0.5, 0.1748], ["N", 0.6667, 0.8333, 0.1748], ["N", 0.5, 0.0, 0.1748], ["N", 0.6667, 0.3333, 0.1748], ["N", 0.8333, 0.6667, 0.1748], ["N", 0.8333, 0.1667, 0.1748], ["Ga", 0.0, 0.5, 0.2154], ["Ga", 0.1667, 0.8333, 0.2154], ["Ga", 0.0, 0.0, 0.2154], ["Ga", 0.1667, 0.3333, 0.2154], ["Ga", 0.3333, 0.6667, 0.2154], ["Ga", 0.3333, 0.1667, 0.2154], ["Ga", 0.5, 0.5, 0.2154], ["Ga", 0.6667, 0.8333, 0.2154], ["Ga", 0.5, 0.0, 0.2154], ["Ga", 0.6667, 0.3333, 0.2154], ["Ga", 0.8333, 0.6667, 0.2154], ["Ga", 0.8333, 0.1667, 0.2154], ["N", 0.1667, 0.6667, 0.2287], ["N", 0.3333, 1.0, 0.2287], ["N", 0.1667, 0.1667, 0.2287], ["N", 0.3333, 0.5, 0.2287], ["N", 0.5, 0.8333, 0.2287], ["N", 0.5, 0.3333, 0.2287], ["N", 0.6667, 0.6667, 0.2287], ["N", 0.8333, 1.0, 0.2287], ["N", 0.6667, 0.1667, 0.2287], ["N", 0.8333, 0.5, 0.2287], ["N", 0.0, 0.8333, 0.2287], ["N", 1.0, 0.3333, 0.2287], ["H", 0.3333, 1.0, 0.2498], ["H", 0.1667, 0.1667, 0.2498], ["H", 0.3333, 0.5, 0.2498], ["H", 0.5, 0.8333, 0.2498], ["H", 0.6667, 0.6667, 0.2498], ["H", 0.6667, 0.1667, 0.2498], ["H", 0.8333, 0.5, 0.2498], ["H", 0.0, 0.8333, 0.2498], ["H", 1.0, 0.3333, 0.2498], ["Y", 0.1656, 0.6299, 0.7224], ["O", 0.0115, 0.5226, 0.8965], ["B", 0.4805, 0.7855, 0.8624], ["O", 0.4114, 0.8358, 0.6585], ["Y", 0.1871, 0.7425, 0.8309], ["B", 0.0742, 0.6724, 0.6294], ["O", 0.4461, 0.9447, 0.6169], ["O", 0.4598, 0.3059, 0.7997], ["O", 0.6203, 0.8604, 0.8628], ["O", 0.6601, 0.8488, 0.6199], ["O", 0.6241, 0.9348, 0.9101], ["O", 0.2261, 0.794, 0.8737], ["O", 0.8406, 0.6272, 0.6691], ["B", 0.5448, 0.9239, 0.6706], ["O", 0.0598, 0.344, 0.7929], ["O", 0.8889, 0.873, 0.7075], ["B", 0.369, 0.0064, 0.8012], ["O", 0.7109, 0.7242, 0.6552], ["O", 0.5182, 0.1972, 0.7098], ["B", 0.1404, 0.3879, 0.8157], ["O", 0.5165, 0.2975, 0.8648], ["B", 0.5667, 0.4093, 0.9503], ["O", 0.1939, 0.482, 0.8865], ["B", 0.5851, 0.2979, 0.7303], ["O", 0.2578, 0.9971, 0.7796], ["B", 0.0136, 0.4176, 0.7769], ["O", 0.0947, 0.8891, 0.8332], ["O", 0.8551, 0.1728, 0.6194], ["Y", 0.3767, 0.1888, 0.9009], ["O", 0.1844, 0.8162, 0.9614], ["O", 0.8147, 0.1663, 0.96], ["O", 0.3412, 0.1407, 0.964], ["Y", 0.0422, 0.1471, 0.8694], ["O", 0.3341, 0.4944, 0.9237], ["O", 0.5816, 0.6319, 0.7221], ["O", 0.9049, 0.8209, 0.8025], ["O", 0.9317, 0.5515, 0.8329], ["O", 0.0164, 0.0186, 0.9612], ["O", 0.3456, 0.6191, 0.9631], ["O", 0.099, 0.9906, 0.6585], ["O", 0.9941, 0.6495, 0.7039], ["O", 0.2149, 0.5387, 0.8205], ["O", 0.8298, 0.0329, 0.8861], ["B", 0.9746, 0.9012, 0.825], ["B", 0.284, 0.4868, 0.9511], ["O", 0.5189, 0.3433, 0.9268], ["O", 0.8424, 0.6769, 0.6207], ["B", 0.2739, 0.4313, 0.8984], ["O", 0.3919, 0.6932, 0.7216], ["O", 0.1477, 0.8003, 0.6161], ["B", 0.3893, 0.0591, 0.9539], ["O", 0.1227, 0.0925, 0.9136], ["Y", 0.307, 0.0611, 0.7312], ["B", 0.0556, 0.4283, 0.8939], ["B", 0.3304, 0.4277, 0.6301], ["O", 0.19, 0.3653, 0.9622], ["B", 0.0033, 0.9758, 0.714], ["Y", 0.5145, 0.7296, 0.9293], ["O", 0.6864, 0.3991, 0.9637], ["B", 0.2359, 0.4696, 0.6725], ["O", 0.5756, 0.0415, 0.6844], ["B", 0.2912, 0.763, 0.8929], ["O", 0.4973, 0.2451, 0.7544], ["O", 0.1576, 0.3039, 0.8333], ["O", 0.0711, 0.4797, 0.7534], ["O", 0.0816, 0.6976, 0.6582], ["B", 0.4098, 0.8188, 0.6295], ["B", 0.9377, 0.544, 0.804], ["Y", 0.7873, 0.6408, 0.719], ["B", 0.4924, 0.2296, 0.7836], ["O", 0.9819, 0.0369, 0.6191], ["O", 0.1558, 0.4897, 0.6872], ["B", 0.8882, 0.5223, 0.8996], ["O", 0.2946, 0.3352, 0.886], ["O", 0.1217, 0.0737, 0.722], ["B", 0.4988, 0.2157, 0.6327], ["B", 0.694, 0.9382, 0.8861], ["O", 0.3249, 0.9901, 0.928], ["B", 0.6682, 0.8152, 0.6464], ["O", 0.3384, 0.9909, 0.6922], ["O", 0.6219, 0.3003, 0.6205], ["O", 0.9496, 0.9894, 0.8382], ["O", 0.8355, 0.5504, 0.8764], ["O", 0.2018, 0.3521, 0.6189], ["Y", 0.3816, 0.3354, 0.8375], ["B", 0.4895, 0.6658, 0.7217], ["Y", 0.2737, 0.9619, 0.6492], ["O", 0.4578, 0.4775, 0.6192], ["B", 0.3536, 0.6037, 0.8307], ["O", 0.9744, 0.2898, 0.8964], ["O", 0.9038, 0.4277, 0.7901], ["B", 0.8229, 0.4661, 0.9508], ["O", 0.6731, 0.8026, 0.9638], ["O", 0.4871, 0.0304, 0.9634], ["O", 0.4994, 0.1135, 0.7929], ["O", 0.5174, 0.4808, 0.9647], ["O", 0.9399, 0.4896, 0.9632], ["O", 0.2316, 0.8318, 0.7453], ["B", 0.0738, 0.0586, 0.9379], ["B", 0.2504, 0.8478, 0.9371], ["B", 0.4863, 0.1006, 0.6863], ["O", 0.8823, 0.7159, 0.7584], ["O", 0.9674, 0.1184, 0.6585], ["O", 0.6945, 0.4216, 0.7281], ["O", 0.7409, 0.3396, 0.8512], ["O", 0.6891, 0.7009, 0.9233], ["O", 0.0121, 0.6788, 0.7934], ["B", 0.8323, 0.4766, 0.8533], ["O", 0.3265, 0.8521, 0.7931], ["B", 0.9729, 0.6544, 0.6766], ["O", 0.4056, 0.7426, 0.8869], ["B", 0.9299, 0.7432, 0.7836], ["Y", 0.7679, 0.1591, 0.9182], ["B", 0.9233, 0.1204, 0.6317], ["B", 0.2193, 0.0056, 0.8413], ["B", 0.7958, 0.676, 0.6462], ["O", 0.3341, 0.004, 0.8303], ["O", 0.3507, 0.6908, 0.6182], ["O", 0.3667, 0.1553, 0.6191], ["O", 0.4791, 0.1664, 0.6596], ["B", 0.2585, 0.8759, 0.7713], ["O", 0.018, 0.5442, 0.619], ["O", 0.6391, 0.8796, 0.6678], ["B", 0.0278, 0.0428, 0.6481], ["O", 0.4319, 0.5479, 0.8344], ["O", 0.3282, 0.4537, 0.6596], ["O", 0.8235, 0.6977, 0.9628], ["B", 0.7352, 0.7316, 0.9496], ["O", 0.6189, 0.194, 0.8912], ["O", 0.8125, 0.4855, 0.9231], ["O", 0.2301, 0.1068, 0.8582], ["O", 0.2658, 0.7538, 0.921], ["B", 0.625, 0.2742, 0.8697], ["O", 0.4003, 0.7441, 0.8382]]}, "definitions": "The barrier for holes is the channel's valence edge less the insulator's, and that for electrons is the insulator's conduction edge less the channel's. By our own rule, the glass's valence edge passes over one filled level for every 20 anions, which in oxides usually puts it 0.2 to 0.7 eV under the highest, and with nitrogen can put it further. Its conduction edge passes over up to as many empty levels that are spread over fewer than ten atoms.", "run_times": ["r²SCAN and HSE06 on the channel's crystal (4 atoms): 11 s on 16 vCPUs (Intel Xeon).", "melt, quench and vibrations of the glass with PET-MAD, 6 runs (125 atoms): 1,165 to 4,901 s each on 4 vCPUs (AMD EPYC, Intel Xeon).", "r²SCAN relaxation of the glass in the DFT code, 6 runs (125 atoms): 415 to 744 s each on 16 vCPUs (AMD EPYC, Intel Xeon).", "levels of the glass in the DFT code, once with HSE06 and twice with dielectric-dependent PBE0, 6 runs (125 atoms): 225 to 675 s each on 16 vCPUs (AMD EPYC, Intel Xeon).", "melt and quench of the insulator on the channel with PET-MAD, 10 runs (302 atoms): 1,506 to 2,390 s each on 16 vCPUs (AMD EPYC).", "r²SCAN relaxation of the stack in the DFT code, 10 runs (392 atoms): 441 to 1,393 s each on 16 vCPUs (AMD EPYC, Intel Xeon)."]}